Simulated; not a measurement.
{"formula": "BiAuF8", "space_group": "P2_1/m", "property": "spin–orbit splittings at the band edges", "method": {"name": "r²SCAN with spin–orbit coupling", "program": "dft", "known_error": "In our tests on 11 semiconductors with no atom heavier than tellurium, r²SCAN's split-off energies were typically 5% under the measured ones (in Carrier and Wei, arXiv:cond-mat/0403409), while its gaps are usually too narrow, and its spin splittings have had only one test against measurement (Sakano et al., arXiv:1205.3005)."}, "notes": ["The bands, and so the gap, were made self-consistent with spin–orbit coupling, with no atom moved.", "The crystal has an inversion, which with time reversal keeps every level twofold, so no band's spins are split.", "Coordinates of k are in the reciprocal axes of the conventional cell.", "The remaining notes are on the crystal's structure and ground state.", "In our tests on compounds of Rh, Ir, Pd, Pt or Au with oxygen or a halogen, the gap in r²SCAN+rVV10 was typically 30 to 50% narrower than HSE06's, which may itself be too wide."], "values": {"r²SCAN_gap_without_the_coupling_eV": 1.74, "r²SCAN_gap_with_the_coupling_eV": 1.8, "valence_top_at": "near k = (0.47, 0.2, 0.05)", "conduction_bottom_at": "near k = (0.12, 0, −0.35)", "valence_spin_splitting_meV": 0, "valence_spin_splitting_coefficient_α_eV_Å": 0, "conduction_spin_splitting_meV": 0, "conduction_spin_splitting_coefficient_α_eV_Å": 0}, "structure": {"cell": {"a": 6.25, "b": 6.567, "c": 7.088, "beta": 105.66}, "sites": [["Bi", "2e", 0.0785, 0.25, 0.4196], ["Au", "2e", 0.6973, 0.25, 0.8078], ["F", "2e", 0.4404, 0.25, 0.8982], ["F", "2e", 0.5081, 0.25, 0.5467], ["F", "2e", 0.8863, 0.25, 0.0713], ["F", "2e", 0.9712, 0.25, 0.7278], ["F", "4f", 0.1977, 0.5326, 0.6037], ["F", "4f", 0.2958, 0.0412, 0.1957]], "relaxed_in": "r²SCAN+rVV10", "starting_structure": "a guess, made by putting other elements into another crystal's structure, and relaxing or resizing it with learned potentials"}, "ground_state": {"method": "r²SCAN+rVV10", "program": "dft", "energy_above_hull_meV_per_atom": 0, "magnetic_order": "none"}, "notes_on_the_results": {"notes": ["Without the coupling, neither edge is a threefold level that lies clear of the other bands, so no split-off energy is given."]}, "run_times": {"this_property": ["r²SCAN single point (20 atoms, 36 k-points): 9 s on 4 vCPUs (AMD EPYC).", "r²SCAN single point (20 atoms, 150 k-points): 15 s on 16 vCPUs (AMD EPYC).", "r²SCAN single point with band energies, 3 runs (20 atoms, 36 k-points): from 11 s (bands at 60 k-points) to 17 s (bands at 70 k-points) on 16 vCPUs (AMD EPYC), summing to 42 s.", "r²SCAN single point with band energies (20 atoms, 36 k-points, bands at 10 k-points): 13 s on 4 vCPUs (AMD EPYC).", "r²SCAN+SOC single point with band energies (20 atoms, 36 k-points, with a search for the band edges over many further k-points): 21 s on 16 vCPUs (AMD EPYC).", "Together these used 22 vCPU-minutes."]}}